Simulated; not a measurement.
{"formula": "SrCrCoP2", "space_group": "I-4m2", "property": "Bader charges", "method": {"name": "r²SCAN, with Bader's analysis of the density", "program": "our DFT code", "known_error": "In our tests on over 100 crystals, our DFT code's and VASP's mean charges of an element differed by 0.01 e in the median, and by about 0.3 e at most, in perchlorates, where our DFT code's match a calculation with all the electrons."}, "notes": ["A Bader charge is not an oxidation state: in a salt it's usually smaller, and in an alloy it also counts how the atoms share the space.", "Our own script averages the atoms' charges, and gives any maximum of the density on a bond between two like atoms of a non-metal or metalloid to those atoms.", "Electrons between the atoms, as in an electride, count as an atom's unless the density has a maximum there.", "The remaining notes are on the crystal's structure and ground state.", "r²SCAN can give a metal moments that are too large, or that the real one lacks, and can choose the wrong order."], "caution": "The crystal's structure or ground state is in some doubt; see the notes after the results.", "values": {"mean_charges_e": {"Sr": 1.44, "Cr": 0.88, "Co": 0.09, "P": -1.2}, "mean_basin_volumes_Å3": {"Sr": 18.4, "Cr": 11.1, "Co": 12.9, "P": 22.9}}, "structure": {"cell": {"a": 3.877, "c": 11.736}, "sites": [["Sr", "2a", 0, 0, 0], ["Cr", "2c", 0, 0.5, 0.25], ["Co", "2d", 0, 0.5, 0.75], ["P", "4e", 0, 0, 0.352]], "relaxed_in": "r²SCAN", "starting_structure": "a calculated one from the Alexandria database"}, "ground_state": {"method": "r²SCAN", "program": "our DFT code", "energy_above_hull_meV_per_atom": 0, "magnetic_order": "antiferromagnetic", "kind_of_order_is_decided_in_this_method": false}, "notes_on_the_results": {"notes": ["The remaining notes are on the crystal's structure and ground state.", "The magnetic order is undecided, since the lowest states are too close to rank with confidence."]}, "run_times": {"this_property": ["Our DFT code, r²SCAN single point with Bader charges (10 atoms, 486 k-points, spin-polarised): 72 s on 4 vCPUs (AMD EPYC)."]}}